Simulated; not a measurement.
{"formula": "Sr2CdAsP", "space_group": "Cmc2_1", "property": "relaxed structure and formation energy", "method": {"name": "r²SCAN+rVV10", "program": "dft"}, "notes": ["A learned potential took the relaxation's first steps, and DFT finished it. No distortion of lower symmetry was looked for, except any that an order of spins or orbitals brings, so the crystal may be unstable against one.", "The hull is built from a list of measured and predicted phases of these elements, in the same method. Most of those were relaxed by a learned potential and then loosely by DFT, which in a few left the potential's cell as it was.", "A label such as Sr1 counts that element's sites, in the structure's order.", "Our list of phases has no other structure of this formula, so none was compared.", "The gap in r²SCAN+rVV10 is typically 20 to 30% too narrow, by our tests."], "structure": {"cell": {"a": 4.4, "b": 16.842, "c": 7.427}, "sites": [["Sr", "4a", 0, 0.0334, 0], ["Sr", "4a", 0, 0.1997, 0.3303], ["Cd", "4a", 0, 0.4048, 0.1528], ["As", "4a", 0, 0.1759, 0.749], ["P", "4a", 0, 0.4399, 0.7946]], "relaxed_in": "r²SCAN+rVV10", "before_relaxation": {"source": "a calculated one from the Open Quantum Materials Database", "space_group": "Cmc2_1", "cell": {"a": 4.426, "b": 16.973, "c": 7.529}, "sites": [["Sr", "4a", 0, 0.0341, 0], ["Sr", "4a", 0, 0.1989, 0.3358], ["Cd", "4a", 0, 0.4051, 0.1539], ["As", "4a", 0, 0.1767, 0.7506], ["P", "4a", 0, 0.4398, 0.7955]]}}, "values": {"formation_energy_eV_per_atom": -1.119, "energy_above_hull_meV_per_atom": 7, "cohesive_energy_eV_per_atom": 3.48, "band_gap_eV": 1.17, "gap_is_direct": true, "least_direct_gap_eV": 1.17, "density_g_per_cm3": 4.75, "volume_Å3_per_atom": 27.52, "magnetic_order": "none", "dimensions_of_bonding": 3, "is_polar": true, "nearest_neighbours_Å": {"Cd–As": 2.68, "Cd–P": 2.73, "Sr–As": 3.04}, "neighbours": {"Sr1": "1 As at 3.04 Å, 4 P (2 at 3.11 and 2 at 3.13 Å) and 2 Cd at 3.29 Å [1 more As at 3.98 Å]", "Sr2": "3 As (2 at 3.10 and 1 at 3.14 Å) and 2 P at 3.23 Å [SrAs₃P₂ square pyramid]", "Cd": "2 As at 2.68 Å, 2 P at 2.73 and 2.82 Å and 2 Sr at 3.29 Å [CdAs₂P₂ tetrahedron, angles 99 to 112°]", "As": "2 Cd at 2.68 Å (110° apart) and 4 Sr (1 at 3.04, 2 at 3.10 and 1 at 3.14 Å)", "P": "2 Cd at 2.73 and 2.82 Å (124° apart) and 6 Sr (2 at 3.11, 2 at 3.13 and 2 at 3.23 Å)"}, "shortest_distances_of_other_pairs_Å": {"Sr–Sr": 3.72}, "lowest_mixture_of_other_formulas": [{"formula": "Sr2CdAs2", "space_group": "Cmc2_1", "share_of_atoms": 0.5, "formation_energy_eV_per_atom": -1.153, "structure_is_from": "the Materials Project"}, {"formula": "Sr2CdP2", "space_group": "Cmc2_1", "share_of_atoms": 0.5, "formation_energy_eV_per_atom": -1.1, "structure_is_by_analogy": true}], "energy_above_that_mixture_meV_per_atom": 7}, "notes_on_the_results": {"notes": ["Through its 1 As and 4 P, Sr1 shares edges with 6 Sr and 4 Cd, and corners with 11 Sr (Sr–As/P–Sr 115 to 144°) and 2 Cd. Through its 3 As and 2 P, Sr2 shares edges with 4 Sr and 3 Cd, and corners with 11 Sr (Sr–As/P–Sr 96 to 144°) and 4 Cd. Through its 2 As and 2 P, Cd shares edges with 7 Sr, and corners with 6 Sr and 4 Cd (Cd–As/P–Cd 110 to 124°).", "The formation energy is relative to fcc Sr (ferromagnetic in r²SCAN+rVV10, unlike the real metal; the moments lower that metal by about 8 meV per Sr atom), hcp Cd, grey As and black P (measured enthalpies usually start from red P or else from white P, which lies higher).", "No moments survive from a start with parallel spins.", "The band gap is direct, at Γ."], "on_the_method": {"known_error": "On compounds with a large volume per atom in our tests, it missed measured formation enthalpies by 0.06 eV per atom and volumes by 1.7% on average. Its competing phases and elements may have used any of our builds. Put on one zero, their energies agreed within 0.13 meV per atom in nine of ten, but about one magnetic run in fifty ended in another state."}}, "run_times": {"relaxation_and_ground_state": ["The learned potential PET-MAD, first guess at the structure, which DFT may not use (10 atoms): 16 s on 4 vCPUs (AMD EPYC).", "r²SCAN+rVV10 single point, 2 runs (10 atoms): 18 s (45 k-points, spin-polarised) and 19 s (160 k-points) on 4 vCPUs (Intel Xeon).", "r²SCAN+rVV10 relaxation (10 atoms, 45 k-points, 5 steps): 26 s on 4 vCPUs (Intel Xeon).", "r²SCAN+rVV10 single point with band energies (10 atoms, 40 k-points, bands at 62 k-points): 12 s on 16 vCPUs (Intel Xeon).", "r²SCAN+rVV10 single point with band energies (10 atoms, 40 k-points, bands at 4 k-points): 14 s on 4 vCPUs (Intel Xeon).", "Together these used 9.4 vCPU-minutes."]}}